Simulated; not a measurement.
{"formula": "Ba3TiTa4O15", "space_group": "Pc", "property": "relaxed structure and formation energy", "method": {"name": "r²SCAN", "program": "dft", "known_error": "On oxides and halides in our tests, it missed measured formation enthalpies by 0.07 eV per atom and volumes by 1% on average. Its competing phases and elements may have used any of our builds. Put on one zero, their energies agreed within 0.13 meV per atom in nine of ten, but about one magnetic run in fifty ended in another state."}, "notes": ["The values with spin–orbit coupling rest on a further run, with no atom moved. All the others leave it out.", "The hull is built from a list of measured and predicted phases of these elements, in the same method. Most of those were relaxed by a learned potential and then loosely by DFT, which in a few left the potential's cell as it was.", "In our tests the cohesive energies of 22 transition metals missed by 0.4 eV per atom on average, and a compound carries its elements' errors in proportion.", "A label such as Ba1 counts that element's sites, in the structure's order.", "The formation energy is relative to bcc Ba, ω-Ti (lower in r²SCAN than its usual form), bcc Ta and O₂ molecules.", "The relaxed crystal is itself among the listed phases, one from the Materials Project.", "The gap in r²SCAN is typically 20 to 30% too narrow, by our tests."], "values": {"formation_energy_eV_per_atom": -3.304, "energy_above_hull_meV_per_atom": 7, "cohesive_energy_eV_per_atom": 7.01, "band_gap_eV": 2.92, "gap_is_direct": false, "least_direct_gap_eV": 3.35, "density_g_per_cm3": 7.5, "volume_Å3_per_atom": 13.71, "magnetic_order": "none", "formation_energy_with_spin_orbit_eV_per_atom": -3.301, "band_gap_with_spin_orbit_eV": 2.88, "least_direct_gap_with_spin_orbit_eV": 3.32, "dimensions_of_bonding": 3, "is_polar": true, "nearest_neighbours_Å": {"Ti–O": 1.78, "Ta–O": 1.9, "Ba–O": 2.72}, "neighbours": {"Ba1 and Ba2": "12 O at 2.73 to 3.44 Å [more O from 3.47 Å]", "Ba3": "12 O at 2.72 to 2.85 Å [BaO₁₂ cuboctahedron]", "Ti": "6 O at 1.78 to 2.21 Å [TiO₆ octahedron, uneven bonds, angles 82 to 97°]", "Ta1, Ta2, Ta3 and Ta4": "6 O at 1.90 to 2.08 Å [TaO₆ octahedron, angles 83 to 97°]", "O1": "2 Ta at 1.97 and 2.01 Å (176° apart) and 3 Ba (1 at 2.79, 1 at 3.28 and 1 at 3.31 Å)", "O2": "2 Ta at 1.94 and 2.05 Å (172° apart) and 2 Ba at 2.82 and 3.44 Å", "O3, O4, O8 and O9": "2 Ta at 1.90 to 2.08 Å (174 to 177° apart) and 2 Ba at 2.79 to 3.08 Å", "O5": "2 Ti at 1.78 and 2.21 Å (175° apart) and 3 Ba (1 at 2.72, 1 at 3.08 and 1 at 3.14 Å)", "O6, O12, O13 and O14": "2 Ta at 1.92 to 2.03 Å (143 to 146° apart) and 2 Ba at 2.79 to 3.06 Å", "O7 and O15": "1 Ta at 1.92 to 1.95 Å, 1 Ti at 1.94 to 1.97 Å (Ta–O–Ti 142 to 146°) and 2 Ba at 2.73 to 2.82 Å", "O10 and O11": "1 Ta at 1.98 to 2.05 Å, 1 Ti at 1.98 to 2.12 Å (Ta–O–Ti 174°) and 4 Ba at 2.75 to 3.22 Å"}, "shortest_distances_of_other_pairs_Å": {"Ba–Ti": 3.36, "Ba–Ta": 3.47, "Ti–Ta": 3.69, "Ta–Ta": 3.73, "Ba–Ba": 3.98, "Ti–Ti": 3.98}, "lowest_mixture_of_other_formulas": [{"formula": "BaTa2O6", "space_group": "Pbam", "share_of_atoms": 0.783, "formation_energy_eV_per_atom": -3.283, "structure_is_by_analogy": true}, {"formula": "BaTiO3", "space_group": "R3m", "share_of_atoms": 0.217, "formation_energy_eV_per_atom": -3.408, "structure_is_from": "the Materials Project"}], "energy_above_that_mixture_meV_per_atom": 7}, "structure": {"cell": {"a": 3.979, "b": 12.619, "c": 12.558, "beta": 90.14}, "sites": [["Ba", "2a", 0, 0.0662, 0], ["Ba", "2a", 0.0001, 0.401, 0.3533], ["Ba", "2a", 0.0053, 0.2477, 0.6584], ["Ti", "2a", 0.4724, 0.1708, 0.4498], ["Ta", "2a", 0.4995, 0.325, 0.879], ["Ta", "2a", 0.5042, 0.4626, 0.5912], ["Ta", "2a", 0.5065, 0.0365, 0.7408], ["Ta", "2a", 0.4875, 0.2498, 0.1666], ["O", "2a", 0.0125, 0.0423, 0.7396], ["O", "2a", 0.0129, 0.3269, 0.8687], ["O", "2a", 0.0125, 0.4592, 0.5839], ["O", "2a", 0.011, 0.2488, 0.1624], ["O", "2a", 0.0267, 0.1737, 0.4552], ["O", "2a", 0.5125, 0.4649, 0.947], ["O", "2a", 0.5116, 0.031, 0.3809], ["O", "2a", 0.5133, 0.182, 0.8021], ["O", "2a", 0.5132, 0.3888, 0.7298], ["O", "2a", 0.5135, 0.3233, 0.5186], ["O", "2a", 0.5157, 0.1073, 0.5936], ["O", "2a", 0.5136, 0.0934, 0.1568], ["O", "2a", 0.5159, 0.2419, 0.0067], ["O", "2a", 0.5165, 0.405, 0.1728], ["O", "2a", 0.5169, 0.2513, 0.3195]], "relaxed_in": "r²SCAN", "before_relaxation": {"source": "a calculated one from the Materials Project", "space_group": "Pc", "cell": {"a": 4.019, "b": 12.76, "c": 12.685, "beta": 90.05}, "sites": [["Ba", "2a", 0, 0.0726, 0], ["Ba", "2a", 0.002, 0.4167, 0.3452], ["Ba", "2a", 0.0035, 0.2476, 0.6658], ["Ti", "2a", 0.4686, 0.1703, 0.4555], ["Ta", "2a", 0.499, 0.324, 0.8855], ["Ta", "2a", 0.5, 0.4603, 0.595], ["Ta", "2a", 0.5017, 0.036, 0.7455], ["Ta", "2a", 0.5089, 0.2513, 0.1756], ["O", "2a", 0.0112, 0.044, 0.7507], ["O", "2a", 0.0109, 0.3285, 0.8774], ["O", "2a", 0.0114, 0.4592, 0.5938], ["O", "2a", 0.0186, 0.2493, 0.1715], ["O", "2a", 0.0279, 0.1717, 0.4646], ["O", "2a", 0.508, 0.4662, 0.954], ["O", "2a", 0.5097, 0.0315, 0.3885], ["O", "2a", 0.5099, 0.1825, 0.8126], ["O", "2a", 0.5107, 0.3919, 0.7397], ["O", "2a", 0.5134, 0.3215, 0.5302], ["O", "2a", 0.5139, 0.1082, 0.6042], ["O", "2a", 0.5169, 0.094, 0.1654], ["O", "2a", 0.5179, 0.2447, 0.0158], ["O", "2a", 0.5186, 0.4055, 0.1781], ["O", "2a", 0.521, 0.2545, 0.329]]}}, "notes_on_the_results": {"notes": ["DFT reaches this structure both by itself and after a learned potential has taken the relaxation's first steps. No distortion of lower symmetry was looked for, except any that an order of spins or orbitals brings, so the crystal may be unstable against one.", "Through its 12 O, Ba1 shares faces with 3 Ba, 2 Ti and 4 Ta, edges with 2 Ta, and corners with 7 Ba and 2 Ta. Through its 12 O, Ba2 shares faces with 3 Ba, 2 Ti and 4 Ta, edges with 2 Ta, and corners with 5 Ba and 2 Ta. Through its 12 O, Ba3 shares faces with 4 Ba, 2 Ti and 6 Ta, and corners with 6 Ba. Through its 6 O, Ti shares faces with 6 Ba, and corners with 2 Ti (Ti–O–Ti 175°) and 4 Ta. Through its 6 O, each Ta shares faces with 2 to 4 Ba, edges with 0 to 2 Ba, and corners with 0 to 2 Ba, 0 to 2 Ti and 4 to 6 Ta (Ta–O–Ta 143 to 177°).", "Another structure of this formula, one from the Materials Project in space group P4/mbm, lies 3 meV per atom above the crystal, which counts as a tie, and has nearly the same volume.", "No moments survive from a start with parallel spins.", "The band gap is indirect, from the zone-boundary point k = (0.5, 0.5, 0) to a point near k = (0, 0.04, 0.41). The least direct gap lies at the zone-boundary point k = (0.5, 0, 0). Here k is in the reciprocal axes of the conventional cell."]}, "run_times": {"relaxation_and_ground_state": ["The learned potential PET-MAD, first guess at the structure, which DFT may not use (46 atoms): 34 s on 4 vCPUs (AMD EPYC).", "r²SCAN single point, 3 runs (46 atoms): from 28 s (12 k-points) to 97 s (20 k-points, spin-polarised) on 4 vCPUs, summing to 3.2 min.", "r²SCAN single point (46 atoms, 84 k-points): 43 s on 16 vCPUs (AMD EPYC).", "r²SCAN relaxation (46 atoms, 20 k-points, 9 steps): 32 s on 16 vCPUs (AMD EPYC).", "r²SCAN relaxation (46 atoms, 12 k-points, 8 steps): 44 s on 4 vCPUs (AMD EPYC 9R45).", "r²SCAN single point with band energies, 2 runs (46 atoms, 20 k-points): 20 s (bands at 10 k-points) and 64 s (bands at 53 k-points) on 16 vCPUs.", "r²SCAN single point with band energies, 4 runs (46 atoms, 20 k-points): from 51 s (bands at 15 k-points) to 1.7 min (bands at 38 k-points) on 4 vCPUs, summing to 4.7 min.", "r²SCAN+SOC single point with band energies (46 atoms, 12 k-points, bands at 12 k-points): 65 s on 16 vCPUs (AMD EPYC).", "Together these used 97 vCPU-minutes."]}}